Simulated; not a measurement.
{"series": "Rh(CH2CHCH2)(CO)2* → Rh(CH2CHCH2)(CO)* + CO* on Rh(211)", "what_changes": "the layer that covers the face", "about": "These values are gathered from the members' own records, and the series may have further members that aren't given here. A pair of members is compared in the methods that have both. The methods disagree on it if two put it in opposite orders, each by more than any stated margin, and it's otherwise too close to tell if one is within that margin. Signs are counted likewise. A percentage is null where the mean size is within the margin. Agreement between methods doesn't show that they're right.", "quantities": [{"quantity": "the top above the free molecule, in eV", "methods_and_checks": ["Plane-wave PAW DFT. rev-vdW-DF2 made the structures and vibrations, from starts that learned potentials proposed, and r²SCAN+rVV10, optB88-vdW and RPBE are single points on those structures. optB88-vdW is close kin to rev-vdW-DF2, so their agreement shows little. RPBE has no dispersion, so it binds large fragments too weakly, to the slab and to each other. A star marks what is adsorbed. Energies are electronic, with no zero-point energy unless they say so. PET-MAD ran with D3 dispersion. A covered cell keeps its whole layer, and no barrier to getting through that is counted. Against 15 barriers of small molecules on Ru, Rh, Ir and NiAl, derived from measurements (three are those of functionals that match molecular beams, one of them RPBE), the mean absolute error was 0.41 eV (46% of the mean size) in rev-vdW-DF2, 0.50 (55%) in r²SCAN+rVV10, 0.35 (39%) in optB88-vdW and 0.16 (18%) in RPBE. On average rev-vdW-DF2 put the 7 from the gas 0.56 eV (77%) too low, the 5 splittings on the surface 0.29 eV (31%) too low and the 3 recombinations 0.28 eV (22%) too high. In rev-vdW-DF2, 29 differences between them of over 0.2 eV (0.87 on average) were 58% off, and 86% had the right sign. So rev-vdW-DF2 missed our pass mark (0.2 eV and 25%, with differences under 50% off and 85% right in sign). RPBE met it. Trends between faces are barely tested. No measured case had a halogen, a precursor or a large ligand, or was on Mo or a silicide. That check is of clean faces. Among spectators only two values were checked, water's binding among O on Ru and CO's barrier to burning among O on Rh (with 0.44 of a layer, against the measured 0.5), and the mean absolute error was 0.18 eV (20% of the mean size) in rev-vdW-DF2, 0.33 (37%) in r²SCAN+rVV10, 0.18 (21%) in optB88-vdW and 0.27 (30%) in RPBE. These are too few for a pass."], "members": [{"member": "none", "rev-vdW-DF2": -4.19, "r²SCAN+rVV10": -4.77, "optB88-vdW": -4.11, "RPBE": -2.25}, {"member": "CH2CHCH2*, 2 in the cell, or 1.9 a nm²", "note": "Its own record lists doubts. ", "rev-vdW-DF2": -3.31, "r²SCAN+rVV10": -3.85, "optB88-vdW": -3.26, "RPBE": -0.71}, {"member": "CO*, 8 in the cell, or 7.5 a nm²", "note": "Its own record lists doubts.", "rev-vdW-DF2": -2.18, "r²SCAN+rVV10": -2.83, "optB88-vdW": -1.8, "RPBE": 1.6}, {"member": "NH*, 8 in the cell, or 7.5 a nm²", "note": "The Rh–O distance is already 2.54 Å in the minimum before this saddle, which is past what counts as a bond. Its own record lists doubts. ", "r²SCAN+rVV10": -2.65, "optB88-vdW": -2.03, "RPBE": 0.05}, {"member": "O*, 8 in the cell, or 7.5 a nm²", "note": "Its own record lists doubts. ", "rev-vdW-DF2": -2.12, "r²SCAN+rVV10": -2.59, "optB88-vdW": -1.99, "RPBE": 0.03}, {"member": "H*, 12 in the cell, or 11.2 a nm²", "rev-vdW-DF2": -3.13, "r²SCAN+rVV10": -3.75, "optB88-vdW": -2.9, "RPBE": -0.95}]}]}